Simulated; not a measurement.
{"formula": "AgScSeS", "space_group": "Cm", "property": "refractive index and optical absorption", "method": {"name": "r²SCAN by independent particles, moved to HSE06's gap, without excitons, local fields, phonons or spin–orbit coupling", "program": "dft", "known_error": "In our tests on 54 crystals with direct gaps over 1.2 eV, it missed the refractive index measured below the gap by 3% on average, while Abbe numbers were about a quarter too high, and absorption near the edge was often only half the measured."}, "notes": ["The onsets share the error of HSE06's gap. In our tests on 80 compounds of Cu or Ag, HSE06 missed the measured gap by 0.35 eV on average, and was usually too narrow.", "Coordinates of k are in the reciprocal axes of the conventional cell.", "The remaining notes are on the crystal's structure and ground state.", "r²SCAN puts Cu's and Ag's filled d levels too high, so such a compound's gap is typically 0.6 to 1.1 eV too narrow, and can close."], "values": {"refractive_index_at_long_wavelengths": 2.86, "electronic_permittivity": 8.16, "refractive_index_at_589_nm": 3.27, "refractive_index_at_589_nm_by_polarisation": {"at 10° from a": 3.14, "nearly perpendicular to the ab plane": 3.31, "along b": 3.34}, "birefringence_at_long_wavelengths": 0.098, "birefringence_at_589_nm": 0.195, "abbe_number": null, "onset_of_direct_absorption_at_1_per_μm_eV": 2.48, "onset_above_band_gap_eV": 0.86, "onset_of_direct_absorption_at_10_per_μm_eV": 2.58, "direct_absorption_at_589_nm_per_μm": 0, "efficiency_of_an_ideal_solar_cell_0.5_μm_thick_by_direct_absorption_percent": 7.6}, "structure": {"cell": {"a": 6.68, "b": 3.797, "c": 6.596, "beta": 95.66}, "sites": [["Ag", "2a", 0, 0, 0], ["Sc", "2a", 0.0707, 0, 0.5129], ["Se", "2a", 0.7131, 0, 0.2711], ["S", "2a", 0.4201, 0, 0.7208]], "relaxed_in": "r²SCAN", "starting_structure": "a calculated one from the Alexandria database"}, "ground_state": {"method": "r²SCAN", "program": "dft", "energy_above_hull_meV_per_atom": 29, "magnetic_order": "none"}, "notes_on_the_results": {"notes": ["Every transition is moved up by 0.73 eV, which makes the least direct gap 2.48 eV, as in HSE06. The band gap in HSE06 is 1.63 eV, and without phonons nothing is absorbed between the two.", "The transition across r²SCAN's least direct gap, at the zone-boundary point k = (0.5, 0.5, −0.5), is allowed: its Kane energy 2|p|²/m is 1.22 eV, as a mean over polarisations.", "Some polarisation reaches 1 per μm at 2.48 eV, and at 2.63 eV all of them do, a spread of 0.15 eV. The first polarisation lies at 16° from c and the last at 13° from a, 87° apart.", "Up to 9 eV, the mean ε₂, smoothed by 0.1 eV, has peaks of 11 at 3.3 eV and 9.6 at 5.2 eV.", "The mean index rises by 0.6751 from 656 to 486 nm, for an Abbe number of 3.4, which doesn't count, since the crystal absorbs at or near those wavelengths.", "Sunlight (AM1.5G) offers 24.7 mA/cm² above the band gap of 1.63 eV, of which a film 500 nm thick on a mirror, with no reflection at its front, absorbs 6.4 by direct transitions. With only the radiative loss of a perfect absorber with that gap, a film's efficiency would be 7.6%. With so indirect a gap a real film also absorbs with a phonon's help, as silicon does, and could be far more efficient."]}, "run_times": {"this_property": ["HSE06 single point with band energies (4 atoms, 192 k-points, bands at 6 k-points): 22 s on 16 vCPUs (AMD EPYC).", "r²SCAN single point with independent-particle optics (4 atoms, 243 k-points, 48 bands, k·p interpolation between the k-points): 31 s on 4 vCPUs (AMD EPYC).", "r²SCAN single point with independent-particle optics (4 atoms, 243 k-points, 1 k-point for the optics, 13 empty bands): 13 s on 4 vCPUs (AMD EPYC).", "Together these used 8.8 vCPU-minutes."]}}